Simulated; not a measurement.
{"title": "On Cu(111) with an adatom, one Cu atom takes 2 HCOO", "sort": "ligands on a metal's adatom", "process": "A model of a step in thermal atomic layer etching. Materials and reagents are varied systematically, so this pair needn't be a known or workable etch.", "surface": "Cu(111) with an adatom. The reacting atom is the added Cu. It starts with 3 Cu as neighbours.", "notation": "Each energy is that of its equation's right side less the left, so it's negative where energy is released. What isn't in square brackets is a gas.", "series": [{"series": "On metals with an adatom, a metal atom takes 2 HCOO", "what_changes": "the surface", "here": "Cu(111) with an adatom"}, {"series": "On a face-centred cubic metal's (111) face with an adatom, a metal atom takes 2 HCOO", "what_changes": "the metal", "here": "Cu"}, {"series": "On Cu(111) with an adatom, one Cu atom takes 2 of an anionic ligand", "what_changes": "the ligand", "here": "HCOO"}, {"series": "On Cu(111) with an adatom, one Cu atom takes one HCOO after another", "what_changes": "their number", "here": 2}], "method": {"slab": "The slab was cut from the crystal at r²SCAN+rVV10's lattice, with 3 atomic layers, of which the lowest is held at the bulk's places. One further atom sits where the crystal would go on. For this record DFT relaxed all but the 25 held atoms of the slab's 76 (Cu₇₆), in a periodic cell of 12.59 by 12.59 Å at 60° (1.37 nm²) that is 25 Å high.", "dft": "Plane-wave PAW DFT in our DFT code, with a cutoff of 570 eV (around which the plane waves fade out), a 3×3 mesh of k-points centred on Γ, Gaussian smearing of 0.1 eV and a dipole correction. Each gas is one molecule in a box, at the same cutoff. Structures were converged on r²SCAN+rVV10's own forces, to 0.03 eV/Å unless a doubt says otherwise, by our optimiser, in which a learned potential only chooses the next point. Each energy is then a single point with a search for lower electronic states, magnetic ones included. The values in rev-vdW-DF2 and RPBE are such single points on r²SCAN+rVV10's structures, and not those methods' own minima or saddles. RPBE has no dispersion term, so can put a state that dispersion binds, as it does a large adsorbed molecule, far too high. The values on a finer k-mesh are single points on the same structures.", "search": "Each changed surface was searched with the potential PET-MAD-S 1.6, learned from r²SCAN without spin, with D3(BJ) added, in 144 relaxations from random starts, short hot dynamics and ligands placed anew. The lowest forms were then annealed and ranked again by a second learned potential, for further starts. Only forms in which every ligand is whole and bonded to the reacting atom, and no other metal atom has moved by over 1.6 Å, were counted. Each ligand also had to be no more than 0.3 Å further from the adatom than from the terrace. Molecules' shapes and spins were searched with the learned potential OrbMol-v2. DFT relaxed the lowest one or few of each, and its own lowest is given. A lower form may exist.", "crystal": "The bulk crystal is Cu in the space group Fm-3m, relaxed in r²SCAN+rVV10, with a 22×22×22 mesh of k-points."}, "known_errors": ["This sort of step hasn't been checked against measurements on surfaces.", "A search with twice the effort and another seed led DFT to a form of one of the changed surfaces over 0.1 eV lower in 11 of 46 repeated cases (by up to 1.33 eV). Those repeats were made without any deeper search. On halides, slabs with 1.5 to 2.1 times the atoms changed 12 cases' energies by 0.076 eV on average (2.1% of their mean size), and by at most 0.22. VASP, on the same structures and where it found the same total moments, changed 26 cases' energies by 0.035 eV on average (1.3% of their mean size), and by at most 0.18. A finer k-mesh changed 24 cases' energies by 0.007 eV on average (0.2% of their mean size), and by at most 0.08.", "Molecules and crystals passed our check of the changes between like cases, against measured or tabulated enthalpies, which include the vibrations that these energies lack. r²SCAN+rVV10's mean errors, with their shares of the enthalpies' mean size, were 0.17 eV (5%) for 19 sublimations of halides, 0.10 eV (9%) for 13 gaseous dimers and adducts, 0.31 eV (33%) for 9 gas reactions that each exchange two to four F for Cl (half of it from InF₃ alone) and 0.33 eV (35%) for 4 reactions that form gaseous acetylacetonates. In the first two groups its values mostly lie above the enthalpies. On r²SCAN+rVV10's structures the four shares were 4, 8, 50 and 52% in HSE06-D3(BJ); 11, 10, 39 and 46% in rev-vdW-DF2; 43, 42, 41 and 53% in RPBE; 4, 5, 35 and 24% in ωB97M-V.", "Energies are electronic ones, extrapolated to no smearing, with no zero-point, thermal or entropy terms and no spin–orbit coupling. They hold for this slab and coverage, and the slab's size wasn't varied for this case.", "These are differences between minima. No barrier was calculated, nor any decomposition of the ligands, and each gas is the one written molecule, though some would condense or form larger ones."], "values": [{"quantity": "energy to take up the last ligand from its acid", "definition": "[the surface with 1 HCOO on its Cu atom] + HCOOH → [the surface with 2 HCOO on its Cu atom] + 0.5 H₂", "eV": {"r²SCAN+rVV10": -0.89, "rev-vdW-DF2": -0.59, "RPBE": 0.07, "r²SCAN+rVV10 on a finer k-mesh": -0.81}, "agreement": "The 2 methods with dispersion agree on the sign, and span 0.30 eV, or 34% of r²SCAN+rVV10's value. RPBE, without dispersion, has the opposite sign to r²SCAN+rVV10."}, {"quantity": "energy for the atom to leave with its ligands", "definition": "[the surface with 2 HCOO on its Cu atom] → [the surface without its Cu atom] + Cu(HCOO)₂", "eV": {"r²SCAN+rVV10": 2.8, "rev-vdW-DF2": 2.43, "RPBE": 1.11, "r²SCAN+rVV10 on a finer k-mesh": 2.74}, "agreement": "The 2 methods with dispersion agree on the sign, and span 0.37 eV, or 13% of r²SCAN+rVV10's value. RPBE, without dispersion, has the same sign as r²SCAN+rVV10."}, {"quantity": "energy of the whole removal from this site", "definition": "[the starting surface] + 2 HCOOH → [the surface without its Cu atom] + Cu(HCOO)₂ + H₂", "eV": {"r²SCAN+rVV10": 0.69, "rev-vdW-DF2": 0.95, "RPBE": 0.86, "r²SCAN+rVV10 on a finer k-mesh": 0.66}, "agreement": "The 2 methods with dispersion agree on the sign, and span 0.26 eV, or 38% of r²SCAN+rVV10's value. RPBE, without dispersion, has the same sign as r²SCAN+rVV10."}, {"quantity": "energy of the whole removal from the bulk crystal", "definition": "[one Cu atom's share of the bulk crystal] + 2 HCOOH → Cu(HCOO)₂ + H₂", "eV": {"r²SCAN+rVV10": 1.66, "rev-vdW-DF2": 1.78, "RPBE": 1.58}, "agreement": "The 2 methods with dispersion agree on the sign, and span 0.12 eV, or 7% of r²SCAN+rVV10's value. RPBE, without dispersion, has the same sign as r²SCAN+rVV10."}], "notes": ["In the search for the surface with 2 HCOO on its Cu atom, the learned potential met a form 0.11 eV below its own lowest, in which a ligand was no longer bonded to the reacting atom, and which DFT didn't calculate. That form was passed over, so the state may be metastable."], "states": {"about": "All of these are r²SCAN+rVV10's, unless a key names another method. An atom's number is its place in the cell, and a bonded neighbour is any atom within about 1.3 times the sum of the covalent radii. Atoms' moments are Hirshfeld's. Where a molecule has no bound empty level, its LUMO is a state of its box. A d band's centre is taken from 10 eV below the Fermi level to 5 eV above. The dipole is the whole cell's, and is positive where its positive end is on top. Numbers differ from state to state. Positions are those of the reacting atom, its ligands and their bonded neighbours, or of the atoms around a vacancy, with the vacuum along +z.", "each": [{"state": "the starting surface", "formula": "Cu₇₆", "bonded_neighbours_Å": {"Cu76": "Cu64 2.35, Cu68 2.35, Cu63 2.36"}, "bonds_that_tie_it_to_the_surface_Å": {"Cu76": [2.35, 2.35, 2.36]}, "bader_charges_e": {"Cu76": 0.03}, "work_function_eV": 4.63, "d_band_centres_from_the_fermi_level_eV": {"Cu76": -1.97}, "dipole_e_Å": 0.21, "positions_Å": "Cu63 7.53 4.35 10.07; Cu64 10.09 4.35 10.07; Cu68 8.81 6.57 10.07; Cu76 8.82 5.09 11.90"}, {"state": "the surface with 1 HCOO on its Cu atom", "formula": "Cu₇₆CHO₂", "other_starts_relaxed_by_dft_lie_higher_by_eV": [0.0, 0.0], "bonded_neighbours_Å": {"Cu76": "O77 1.88, Cu64 2.36, Cu68 2.37, Cu63 2.37"}, "bonds_that_tie_it_to_the_surface_Å": {"Cu76": [2.36, 2.37, 2.37]}, "ligands'_bonds_to_metal_atoms_Å": ["HCOO: O77–Cu76 1.88, O79–Cu69 1.99"], "rise_from_its_starting_place_Å": -0.01, "bader_charges_e": {"Cu76": 0.34, "O77": -1.22, "O79": -1.25, "sum over the ligands": -0.68}, "work_function_eV": 4.71, "d_band_centres_from_the_fermi_level_eV": {"Cu76": -2.11}, "dipole_e_Å": 0.11}, {"state": "the surface with 2 HCOO on its Cu atom", "formula": "Cu₇₆C₂H₂O₄", "other_starts_relaxed_by_dft_lie_higher_by_eV": [0.01, 0.04, 0.07], "bonded_neighbours_Å": {"Cu76": "O77 1.93, O83 1.94, Cu64 2.39, Cu68 2.39, Cu63 2.41"}, "bonds_that_tie_it_to_the_surface_Å": {"Cu76": [2.39, 2.39, 2.41]}, "ligands'_bonds_to_metal_atoms_Å": ["HCOO: O77–Cu76 1.93, O79–Cu67 1.97", "HCOO: O81–Cu59 1.97, O83–Cu76 1.94"], "rise_from_its_starting_place_Å": 0.02, "bader_charges_e": {"Cu76": 0.55, "O77": -1.23, "O79": -1.24, "O81": -1.24, "O83": -1.23, "sum over the ligands": -1.35}, "work_function_eV": 4.74, "d_band_centres_from_the_fermi_level_eV": {"Cu76": -2.07}, "dipole_e_Å": 0.08, "positions_Å": "Cu59 8.81 2.20 10.19; Cu63 7.53 4.35 10.04; Cu64 10.10 4.36 10.04; Cu67 6.31 6.53 10.19; Cu68 8.83 6.57 10.05; Cu76 8.82 5.09 11.93; O77 7.89 6.25 13.16; C78 6.83 6.90 13.08; O79 6.07 7.05 12.08; H80 6.50 7.40 14.00; O81 9.18 1.72 12.07; C82 9.43 2.46 13.07; O83 9.39 3.70 13.15; H84 9.72 1.92 13.99"}, {"state": "HCOOH", "formula": "CH₂O₂", "bonded_neighbours_Å": {"H1": "O2 0.97"}, "bader_charges_e": {"H1": 0.59, "O4": -1.21}}, {"state": "H₂", "formula": "H₂", "bonded_neighbours_Å": {"H1": "H2 0.74"}, "bader_charges_e": {"H1": 0.0, "H2": 0.0}}, {"state": "the surface without its Cu atom", "formula": "Cu₇₅", "work_function_eV": 4.79, "dipole_e_Å": 0.0}, {"state": "Cu(HCOO)₂", "formula": "CuC₂H₂O₄", "bonded_neighbours_Å": {"Cu1": "O6 1.97, O4 1.97, O8 1.97, O2 1.97, C7 2.28, C3 2.28"}, "bader_charges_e": {"Cu1": 1.16, "O2": -1.18, "O4": -1.18, "O6": -1.18, "O8": -1.18}, "moments_muB": {"molecule": 1.0, "Cu1": 0.61}, "homo_lumo_gap_eV": {"r²SCAN+rVV10": 1.93}, "positions_Å": "Cu1 8.00 8.00 9.50; O2 8.81 9.06 8.05; C3 7.95 8.54 7.28; O4 7.12 7.72 7.76; H5 7.93 8.80 6.21; O6 8.88 8.28 11.24; C7 8.05 7.46 11.72; O8 7.19 6.94 10.95; H9 8.07 7.20 12.78"}]}, "run_times": ["r²SCAN+rVV10 relaxation in our DFT code, with the learned potential PET-MAD choosing the steps, 9 runs (75 to 84 atoms): 155 to 1,226 s each on 16 vCPUs (AMD EPYC, Intel Xeon).", "r²SCAN+rVV10 single point in our DFT code, with a search for lower electronic states, 9 runs (75 to 84 atoms): 769 to 1,921 s each on 16 vCPUs (AMD EPYC, Intel Xeon).", "rev-vdW-DF2 single point in our DFT code, with a search for lower electronic states, 4 runs (75 to 84 atoms): 431 to 544 s each on 16 vCPUs (AMD EPYC, Intel Xeon).", "RPBE single point in our DFT code, with a search for lower electronic states, 4 runs (75 to 84 atoms): 317 to 427 s each on 16 vCPUs (AMD EPYC, Intel Xeon).", "r²SCAN+rVV10 single point in our DFT code, with a search for lower electronic states, 4 runs (75 to 84 atoms): 1,098 to 1,234 s each on 60 vCPUs (AMD EPYC).", "search for low forms with the learned potential PET-MAD and D3(BJ), 3 runs (75 to 84 atoms): 786 to 956 s each on 16 vCPUs (AMD EPYC, Intel Xeon).", "anneals by molecular dynamics, and relaxations with a learned potential, and not DFT, 3 runs (75 to 84 atoms): 102 to 125 s each on one shared H100.", "search for a molecule's low forms with the learned potential OrbMol-v2, 3 runs (2 to 9 atoms): 11 to 24 s each on 8 vCPUs (AMD EPYC).", "r²SCAN+rVV10 relaxation of a molecule in our DFT code, with the learned potential OrbMol-v2 choosing the steps, 3 runs (2 to 9 atoms): 10 to 186 s each on 16 vCPUs (AMD EPYC, Intel Xeon).", "r²SCAN+rVV10 single point of a molecule in our DFT code, with a search for lower electronic states, 4 runs (2 to 5 atoms): 29 to 81 s each on 8 vCPUs (AMD EPYC).", "rev-vdW-DF2 single point of a molecule in our DFT code, with a search for lower electronic states, 2 runs (2 to 5 atoms): 16 to 21 s each on 8 vCPUs (AMD EPYC).", "RPBE single point of a molecule in our DFT code, with a search for lower electronic states, 2 runs (2 to 5 atoms): 8 to 13 s each on 8 vCPUs (AMD EPYC).", "r²SCAN+rVV10 single point of a molecule in our DFT code, with a search for lower electronic states, 2 runs (9 atoms): 43 to 93 s each on 16 vCPUs (AMD EPYC, Intel Xeon).", "rev-vdW-DF2 single point of a molecule in our DFT code, with a search for lower electronic states (9 atoms): 41 s on 16 vCPUs (AMD EPYC).", "RPBE single point of a molecule in our DFT code, with a search for lower electronic states (9 atoms): 32 s on 16 vCPUs (AMD EPYC).", "r²SCAN+rVV10 single point of the bulk crystal in our DFT code, with a search for lower electronic states (1 atoms): 5 s on 16 vCPUs (AMD EPYC).", "rev-vdW-DF2 single point of the bulk crystal in our DFT code, with a search for lower electronic states (1 atoms): 6 s on 16 vCPUs (AMD EPYC).", "RPBE single point of the bulk crystal in our DFT code, with a search for lower electronic states (1 atoms): 5 s on 16 vCPUs (AMD EPYC)."]}